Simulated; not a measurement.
{"material": "amorphous SiO₂/largely crystalline HfO₂ with an oxide layer of Sr, at 3.6×10¹⁴ cations/cm²", "family": "thinner and thicker dipole layers between amorphous silica and largely crystalline hafnia", "design": {"dopant": "Sr", "codopant": null, "share": 50, "cations": 4}, "added_cations_1e14_per_cm2": {"Sr": 3.63}, "method": "Learned potentials made this structure. NEP89 quenched the two films, and PET-MAD relaxed them, and then, with every mass set to 25 u, melted the middle of the stack at 5000 K, held it at 3200 K for 4.5 ps, cooled it to 1400 K in 9 ps and then to 100 K, and relaxed it. r²SCAN at 500 eV (PAW, Γ point, dipole correction) then relaxed it for up to 12 steps, towards 0.12 eV/Å. Atoms tagged 0 stayed where the potentials put them, and those tagged 2 moved as one body. The undoped stacks' and crystalline oxides' values were calculated beforehand in the DFT code, with the same PAW files. A threshold shift is the vacuum step of a blank, which is the same stack with a layer of HfO₂, less this stack's. The blank's layer has as many cations as this one. What HSE06 adds to the blank is taken from a blank with eight. No cell was tested for whether bonds still join the silica to the hafnia.", "check_against_measurements": "At this dose the method failed its check. With La, Al and Y, mean shifts from the blank were 0.165 V off, where predicting no shift gives 0.166, though the three came out in the measured order. From the stack with no layer, which wasn't the check's zero, they were 0.05 V off. The measured values were interpolated or scaled from other doses, and the other elements and quantities are unchecked at this one. Measured with Sr alone, in other stacks: the most negative of five caps of unknown dose (Kirsch et al., Applied Physics Letters, 2008), whose shifts were 0.25 to 0.6 V in size (Sivasubramani et al., VLSI Symposium 2007).", "limits": "There is no silicon channel, gate metal or fixed charge, and the layer was put at the interface by hand. The potentials have no explicit long-range electrostatics. PET-MAD's energies favour large dipoles more than r²SCAN's do, so it probably exaggerates differences between layers. The slab's free faces can set its gap. The melt's height is fixed by an assumed volume for each oxide, which the added thickness mostly repeats.", "note": "This is one small glass. Its step scatters from glass to glass by 0.6 to 1.2 V, depending on the layer, so only the mean of many is a prediction. A state's shares are as the DFT code divides it among the atoms, and another division would give other shares.", "zero_of_the_shifts": "The blank only adds HfO₂ to HfO₂, which should shift nothing, yet its vacuum step lies 0.21 ± 0.05 V from that of the stack with no layer, for an unknown cause. So the zero of these shifts is unsure by about that much, and those from the blank were mostly more negative than the measured ones.", "threshold_shift_of_all_cells_V": {"mean": -0.639, "standard_error": 0.076, "cells": 128, "mean_from_the_stack_with_no_layer": -0.425}, "r2SCAN": {"vacuum_step_hafnia_less_silica_eV": -1.306, "slab_gap_eV": 3.174, "highest_filled_state_shares": {"O": 0.95, "Si": 0.04, "Hf": 0.0, "Sr": 0.02}, "lowest_empty_state_shares": {"O": 0.46, "Si": 0.02, "Hf": 0.52, "Sr": 0.01}, "threshold_shift_V": -0.075, "largest_force_left_eV_per_angstrom": 0.093, "dopants": {"Sr": {"effective_coordination_number": 4.87, "oxygen_bond_angstrom": 2.531, "share_of_its_oxygens_on_Si": 0.61, "share_of_its_oxygens_on_Hf": 0.72}}, "Si_O_Si_bridges": 40, "oxygens_on_one_Si": 16, "O_O_bonds": 0}, "structure_from_the_learned_potentials": {"cell_angstrom": [10.5, 10.5, 28.0], "elements": "O O Si O O O O O O O Si O O O Si Si O O Si Si O O Si Si O O Si O Si Si O Si Si Si Si Si O Si Si O Si O Si O O O O O Si O O O O O O Si O O O O O O O Si O O Si O O O O O Hf O O Hf O O O O O Hf Hf Hf O Hf O O O O Hf O O O Hf O O Hf Hf O O O O O O O Hf O O O Hf Hf Hf O O O O O O O O Hf O O O Hf Hf Hf O Hf O Hf O O Hf O O O O Hf Hf Hf O O Sr Sr O Sr O Sr O O", "tags": "01011101001011010000100101111100011100000000010100001111011111011111100021121221221111222221221111221121121221112112212122112112122221121122122111111111", "positions_angstrom": [[8.918, 8.432, 8.492], [3.378, 10.191, 12.722], [9.775, 1.052, 7.258], [7.407, 10.046, 10.538], [7.94, 9.113, 12.883], [5.25, 0.881, 11.139], [4.837, 8.443, 8.09], [1.309, 8.238, 17.716], [6.283, 1.078, 8.706], [0.777, 1.049, 6.671], [6.176, 6.175, 11.192], [5.702, 6.305, 5.661], [0.481, 7.591, 12.868], [5.018, 6.576, 10.118], [7.134, 6.383, 6.534], [10.39, 3.116, 12.258], [3.78, 4.45, 5.406], [2.109, 9.531, 5.546], [1.842, 8.138, 6.387], [5.511, 2.351, 8.06], [7.817, 9.185, 15.432], [2.535, 3.349, 7.36], [4.111, 5.93, 6.057], [8.064, 3.762, 10.522], [6.579, 3.515, 7.837], [0.828, 10.001, 10.56], [0.564, 0.984, 10.042], [4.005, 3.946, 12.18], [7.965, 10.16, 14.14], [7.01, 8.888, 11.601], [4.159, 5.885, 7.681], [8.142, 3.76, 7.559], [2.794, 3.078, 8.929], [1.624, 6.714, 13.556], [2.608, 4.552, 11.606], [9.427, 6.27, 18.018], [8.94, 2.442, 6.959], [2.239, 0.499, 6.244], [9.228, 8.556, 6.901], [8.087, 7.658, 6.132], [5.133, 6.892, 8.524], [8.111, 5.044, 6.534], [3.501, 2.99, 6.096], [4.367, 2.756, 9.129], [4.866, 2.257, 6.586], [9.444, 0.291, 14.151], [2.849, 6.98, 5.738], [6.857, 4.776, 10.814], [3.508, 9.333, 8.419], [3.264, 0.193, 7.525], [6.653, 6.576, 8.076], [2.259, 8.384, 7.956], [7.337, 7.348, 11.148], [2.439, 7.678, 14.685], [1.382, 3.744, 12.288], [4.311, 10.073, 11.447], [0.204, 7.961, 6.444], [2.518, 4.356, 9.982], [7.524, 2.245, 10.709], [5.61, 5.96, 12.709], [5.421, 8.913, 11.908], [6.675, 0.639, 14.068], [8.663, 4.085, 9.07], [6.63, 0.958, 10.288], [3.614, 9.654, 10.01], [10.498, 1.736, 11.412], [4.953, 4.579, 13.361], [1.838, 1.883, 9.501], [2.469, 6.048, 12.269], [9.102, 10.183, 6.649], [2.8, 1.732, 5.313], [9.939, 0.973, 8.878], [10.33, 8.027, 22.26], [5.421, 5.284, 18.737], [9.846, 3.026, 13.74], [6.83, 2.779, 22.262], [0.442, 3.441, 16.434], [1.583, 4.072, 22.634], [3.33, 1.304, 20.873], [6.01, 6.779, 15.844], [10.328, 9.278, 20.676], [3.33, 2.778, 22.26], [6.965, 3.794, 18.557], [10.34, 9.655, 18.416], [8.563, 0.05, 19.02], [4.839, 5.485, 16.842], [8.58, 1.633, 22.687], [3.33, 6.555, 20.875], [6.831, 6.554, 20.874], [8.578, 9.322, 22.634], [8.58, 5.442, 21.162], [8.829, 2.929, 18.427], [10.331, 6.556, 20.871], [1.579, 1.631, 22.685], [10.14, 1.734, 15.451], [6.151, 3.592, 13.815], [5.957, 0.669, 16.623], [0.228, 3.462, 18.43], [3.33, 8.028, 22.262], [5.079, 1.632, 22.686], [1.994, 2.524, 18.496], [8.197, 2.415, 15.672], [10.329, 1.305, 20.874], [3.303, 10.377, 16.99], [10.342, 0.38, 16.905], [5.08, 6.882, 22.686], [3.728, 1.662, 17.948], [6.829, 9.277, 20.678], [10.329, 4.029, 20.68], [4.014, 4.83, 14.67], [6.623, 0.138, 18.396], [6.299, 2.215, 15.402], [6.831, 8.027, 22.261], [1.637, 10.343, 19.105], [6.357, 4.074, 16.595], [5.076, 4.072, 22.635], [8.576, 4.074, 22.636], [3.692, 7.4, 17.256], [6.83, 1.305, 20.875], [2.811, 4.99, 16.924], [8.582, 6.881, 22.687], [5.08, 0.191, 21.162], [1.248, 5.535, 14.71], [3.945, 2.596, 16.184], [3.33, 4.028, 20.677], [3.145, 9.083, 18.446], [7.473, 7.781, 16.677], [1.578, 0.192, 21.159], [6.37, 8.76, 17.911], [5.08, 5.442, 21.162], [5.079, 9.322, 22.635], [8.578, 0.193, 21.161], [6.829, 4.027, 20.678], [4.707, 0.001, 19.08], [2.295, 3.598, 15.368], [1.578, 9.322, 22.632], [1.562, 1.867, 14.711], [8.443, 5.468, 19.021], [3.33, 9.276, 20.677], [10.33, 2.778, 22.262], [1.918, 6.734, 16.507], [1.579, 5.442, 21.162], [1.578, 6.882, 22.687], [9.192, 7.888, 18.147], [8.347, 4.687, 14.612], [1.011, 10.055, 13.0], [0.423, 5.604, 18.112], [10.221, 7.897, 10.243], [5.651, 2.294, 18.624], [4.459, 9.386, 14.94], [8.812, 6.117, 16.508], [9.29, 4.109, 11.538]]}, "structure_after_r2SCAN": {"cell_angstrom": [10.5, 10.5, 28.0], "elements": "O O Si O O O O O O O Si O O O Si Si O O Si Si O O Si Si O O Si O Si Si O Si Si Si Si Si O Si Si O Si O Si O O O O O Si O O O O O O Si O O O O O O O Si O O Si O O O O O Hf O O Hf O O O O O Hf Hf Hf O Hf O O O O Hf O O O Hf O O Hf Hf O O O O O O O Hf O O O Hf Hf Hf O O O O O O O O Hf O O O Hf Hf Hf O Hf O Hf O O Hf O O O O Hf Hf Hf O O Sr Sr O Sr O Sr O O", "tags": "01011101001011010000100101111100011100000000010100001111011111011111100021121221221111222221221111221121121221112112212122112112122221121122122111111111", "positions_angstrom": [[8.918, 8.432, 8.492], [3.443, 10.179, 12.712], [9.775, 1.052, 7.258], [7.425, 10.046, 10.489], [7.968, 8.998, 12.779], [5.264, 0.873, 11.116], [4.837, 8.443, 8.09], [1.238, 8.218, 17.481], [6.283, 1.078, 8.706], [0.777, 1.049, 6.671], [6.156, 6.161, 11.112], [5.702, 6.305, 5.661], [0.383, 7.596, 12.729], [4.955, 6.571, 10.1], [7.134, 6.383, 6.534], [10.338, 3.215, 12.182], [3.78, 4.45, 5.406], [2.109, 9.531, 5.546], [1.842, 8.138, 6.387], [5.511, 2.351, 8.06], [7.85, 9.224, 15.299], [2.535, 3.349, 7.36], [4.111, 5.93, 6.057], [8.017, 3.771, 10.498], [6.579, 3.515, 7.837], [0.848, 10.076, 10.62], [0.554, 1.03, 10.05], [3.946, 3.998, 12.007], [7.974, 10.138, 13.951], [7.027, 8.844, 11.494], [4.159, 5.885, 7.681], [8.142, 3.76, 7.559], [2.794, 3.078, 8.929], [1.556, 6.746, 13.384], [2.552, 4.626, 11.478], [9.39, 6.253, 17.755], [8.94, 2.442, 6.959], [2.239, 0.499, 6.244], [9.228, 8.556, 6.901], [8.087, 7.658, 6.132], [5.133, 6.892, 8.524], [8.111, 5.044, 6.534], [3.501, 2.99, 6.096], [4.367, 2.756, 9.129], [4.866, 2.257, 6.586], [9.419, 0.334, 13.926], [2.849, 6.98, 5.738], [6.757, 4.733, 10.714], [3.508, 9.333, 8.419], [3.264, 0.193, 7.525], [6.653, 6.576, 8.076], [2.259, 8.384, 7.956], [7.322, 7.307, 11.018], [2.361, 7.718, 14.488], [1.33, 3.848, 12.204], [4.338, 10.062, 11.417], [0.204, 7.961, 6.444], [2.454, 4.409, 9.869], [7.539, 2.241, 10.706], [5.63, 5.952, 12.642], [5.443, 8.881, 11.816], [6.677, 0.596, 13.833], [8.663, 4.085, 9.07], [6.646, 0.956, 10.28], [3.597, 9.654, 10.003], [10.431, 1.852, 11.336], [4.901, 4.572, 13.196], [1.846, 1.896, 9.511], [2.426, 6.135, 12.091], [9.102, 10.183, 6.649], [2.8, 1.732, 5.313], [9.939, 0.973, 8.878], [10.256, 8.048, 21.958], [5.363, 5.274, 18.473], [9.793, 3.126, 13.658], [6.756, 2.801, 21.961], [0.356, 3.477, 16.211], [1.509, 4.094, 22.333], [3.256, 1.325, 20.571], [5.974, 6.802, 15.592], [10.254, 9.3, 20.375], [3.256, 2.799, 21.959], [6.91, 3.78, 18.261], [10.28, 9.638, 18.153], [8.493, 0.045, 18.731], [4.778, 5.488, 16.585], [8.506, 1.655, 22.385], [3.256, 6.576, 20.573], [6.757, 6.575, 20.573], [8.504, 9.344, 22.333], [8.506, 5.463, 20.86], [8.781, 2.925, 18.161], [10.257, 6.578, 20.569], [1.505, 1.653, 22.383], [10.031, 1.771, 15.273], [6.051, 3.519, 13.585], [5.836, 0.574, 16.341], [0.183, 3.443, 18.202], [3.256, 8.049, 21.96], [5.005, 1.653, 22.384], [1.961, 2.508, 18.142], [8.075, 2.382, 15.476], [10.255, 1.327, 20.572], [3.222, 10.344, 16.701], [10.276, 0.365, 16.658], [5.006, 6.903, 22.385], [3.688, 1.625, 17.626], [6.755, 9.299, 20.376], [10.255, 4.05, 20.378], [3.969, 4.867, 14.49], [6.557, 0.095, 18.114], [6.193, 2.145, 15.146], [6.757, 8.048, 21.96], [1.566, 10.36, 18.813], [6.296, 4.093, 16.315], [5.002, 4.094, 22.333], [8.502, 4.095, 22.335], [3.638, 7.412, 16.995], [6.756, 1.326, 20.573], [2.759, 4.982, 16.718], [8.508, 6.903, 22.385], [5.006, 0.213, 20.86], [1.221, 5.549, 14.517], [3.918, 2.58, 15.876], [3.256, 4.049, 20.375], [3.067, 9.085, 18.178], [7.446, 7.762, 16.453], [1.504, 0.214, 20.858], [6.308, 8.71, 17.67], [5.006, 5.464, 20.86], [5.005, 9.343, 22.333], [8.504, 0.214, 20.86], [6.755, 4.048, 20.377], [4.634, -0.002, 18.786], [2.207, 3.59, 15.167], [1.504, 9.344, 22.331], [1.477, 1.868, 14.519], [8.363, 5.473, 18.726], [3.256, 9.298, 20.376], [10.256, 2.799, 21.961], [1.859, 6.72, 16.294], [1.505, 5.464, 20.86], [1.504, 6.903, 22.385], [9.141, 7.866, 17.912], [8.168, 4.717, 14.384], [1.1, 10.058, 13.052], [0.383, 5.594, 17.896], [10.319, 7.953, 10.211], [5.623, 2.265, 18.284], [4.519, 9.223, 14.807], [8.8, 6.118, 16.238], [9.205, 4.216, 11.52]]}, "run_times": ["melt and quench of 2 cells with the learned potential PET-MAD, 64 runs (152 atoms): 2,214 to 6,472 s each on 4 vCPUs (AMD EPYC, Intel Xeon).", "r²SCAN relaxation, 128 runs (152 atoms): 79 to 532 s each on 16 vCPUs (AMD EPYC, Intel Xeon).", "HSE06 single point, 4 runs (152 atoms): 392 to 471 s each on 16 vCPUs (AMD EPYC)."]}